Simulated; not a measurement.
{"formula": "Zr3N4", "space_group": "Pnma", "property": "point defect", "of": {"defect": "interstitial N"}, "method": {"name": "HSE06 supercell at one k-point, with the atoms held where r²SCAN left them after a search in PBEsol, and corrected for its size", "program": "VASP 6.6.1, with our DFT code for the band gap and the permittivities, and pydefect 0.10.1 for the correction", "known_error": "This sort of defect wasn't checked systematically, but donors' levels deeper than 0.1 eV were 0.3 eV from measured ones on average, and anion vacancies' 0.5 eV."}, "notes": ["Charges from +3 to −3 were calculated, in a supercell of 84 atoms whose images lie 9.8 Å apart. There, at one mean-value k-point, away from Γ, VASP relaxed 28 defect structures with PBEsol, and then, with r²SCAN, the best at each charge that the defect held. A relaxation stops, often at its first step in the second functional, once it is predicted to gain under 4 meV more in the first or 8 meV in the second, and that gain is counted. One that runs out of steps may have up to 50 meV left. The size correction (after Kumagai and Oba) uses a static permittivity of 46 to 70 by axis.", "Only its likeliest places were calculated, so a lower one may have been missed. Only the nearest neighbours are listed, so longer bonds may be left out.", "The remaining notes are on the crystal's structure and ground state.", "The gap in r²SCAN is typically 20 to 30% too narrow, by our tests."], "caution": "Some of these results are doubtful; see the notes after them.", "structure": {"cell": {"a": 9.797, "b": 3.282, "c": 10.817}, "sites": [["Zr", "4c", 0.0691, 0.25, 0.1249], ["Zr", "4c", 0.1069, 0.25, 0.5935], ["Zr", "4c", 0.2308, 0.25, 0.8529], ["N", "4c", 0.006, 0.25, 0.7745], ["N", "4c", 0.2624, 0.25, 0.2151], ["N", "4c", 0.3567, 0.25, 0.4819], ["N", "4c", 0.397, 0.25, 0.9723]], "relaxed_in": "r²SCAN", "starting_structure": "a calculated one from the Materials Project"}, "values": {"host_band_gap_eV": 1.98, "stable_charges": [3, 1, -1, -3], "further_charges_may_be_stable": true, "transition_levels": [{"charges": "+3/+1", "above_valence_band_eV": 0.48, "below_conduction_band_eV": 1.51}, {"charges": "+1/-1", "above_valence_band_eV": 1.1, "below_conduction_band_eV": 0.88}, {"charges": "-1/-3", "above_valence_band_eV": 1.88, "below_conduction_band_eV": 0.11}]}, "ground_state": {"method": "r²SCAN", "program": "our DFT code", "energy_above_hull_meV_per_atom": 0, "magnetic_order": "none"}, "notes_on_the_results": {"notes": ["VASP then ran HSE06 on seven of the defect's structures and on the perfect cell, with the atoms held. Those are the states that were stable in r²SCAN or might become so, and the hybrid hasn't tested any other charge. The valence-band top is the perfect cell's highest level, moved by r²SCAN's step from its k-point to the true top, and the gap of 2.0 eV is HSE06's by our DFT code.", "As the Fermi level rises through the gap, the defect's charge goes from +3 to +1, then −1, then −3. (+3/+1) lies 0.48 eV above the valence-band top and 1.51 eV below the conduction-band bottom. It takes more than one electron at once, but there the charge +2 lies 0.03 eV higher, so near that a negative U isn't shown. (+1/−1) lies 1.10 eV above the valence-band top and 0.88 eV below the conduction-band bottom. It takes more than one electron at once (negative U), and there the charge 0 lies 0.39 eV higher. (−1/−3) lies 1.88 eV above the valence-band top and 0.11 eV below the conduction-band bottom. It takes more than one electron at once (negative U), and there the charge −2 lies 0.94 eV higher.", "Counting from the valence-band top, the study from r²SCAN's energies, in the same gap, has (+3/+2) at 0.49 eV; (+2/+1) at 0.51 eV; (+1/−1) at 1.06 eV; (−1/−3) at 1.78 eV.", "At a charge of −3, it has 5 Zr at 2.14 to 2.39 Å and 5 N at 2.40 to 2.55 Å. At a charge of −1, it has 1 N at 1.43 Å. At a charge of +1, it has 2 N at 1.47 to 1.51 Å. At a charge of +3, it has 2 N at 1.35 Å.", "At a charge of +3, HSE06 leaves a force of 1.5 eV/Å, net of any in the perfect cell, on an atom, so that state might gain up to some tenths of an eV by relaxing.", "That near the conduction-band bottom, and at so high a charge, (−1/−3) may not lie in the gap at all, given the error of the correction for the cell's size. The search stops at a charge of +3, though the defect has more electrons to lose. So a level may be missing where the Fermi level is low."]}, "run_times": {"this_property": ["Our DFT code, r²SCAN single point (28 atoms, 32 k-points): 14 s on 4 vCPUs (AMD EPYC).", "Our DFT code, HSE06 single point with band energies (28 atoms, 48 k-points, bands at 1 k-point): 4.0 min on 16 vCPUs (AMD EPYC).", "Our DFT code, r²SCAN single point with band energies (28 atoms, 81 k-points, bands at 4 k-points): 9 s on 16 vCPUs (AMD EPYC).", "Our DFT code, r²SCAN DFPT Γ-point phonons, permittivity and Born charges with their ground state (28 atoms, 84 k-points, further k-points of its own for the field's response): 3.0 min on 16 vCPUs (AMD EPYC).", "pydefect, finite-size charge corrections, 38 runs: 2 to 3 s each on 4 vCPUs (AMD EPYC), summing to 95 s.", "Its runs, timed or not, include those on the perfect crystal, and the semilocal search for the defect's structures."]}}